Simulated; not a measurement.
{"formula": "Dy2Ni12P7", "space_group": "P-6", "property": "electric field gradients and quadrupole couplings", "method": {"name": "r²SCAN", "program": "our DFT code", "known_error": "In our tests on 74 crystals, 83 quadrupole couplings of various elements lay typically 10% from the measured ones, and within 25% four times in five, though small ones can be far off."}, "notes": ["The gradients are for atoms at rest. Vzz is the tensor's principal value of largest size. A coupling is the size of eQVzz/h, for the isotope's tabulated quadrupole moment Q (Stone, IAEA, INDC(NDS)-0833, 2021). A site's number counts its element's sites in the structure's order.", "The gradient at Ni1, Ni2, Ni3 and Ni4 is less sure than the known error says. In our repeats of gradients over 0.3 × 10²¹ V/m² that passed our other checks, our DFT code's and VASP's sizes differed by over a quarter at 17 of 48 sites of Ni and 12 of 44 of Ir, against 4% of all others.", "In our tests on five metals of lanthanides with 4f in the core, each relaxed in both codes, our DFT code's and VASP's gradients at atoms other than the lanthanide and Pt differed by up to a quarter, and small ones and their asymmetries by more.", "Any hyperfine field from the 4f moments of Dy is left out.", "The remaining notes are on the crystal's structure and ground state.", "Dy is calculated as trivalent, with its 4f electrons held in the core, so their moment and levels are left out. Its PAW file is pslibrary's, regenerated with an added f projector that was set by agreement with VASP."], "caution": "Some of these results are doubtful; see the notes after them.", "structure": {"cell": {"a": 8.97, "c": 3.666}, "sites": [["Dy", "1a", 0, 0, 0], ["Dy", "1d", "1/3", "2/3", 0.5], ["Ni", "3j", 0.0999, 0.3947, 0], ["Ni", "3j", 0.3927, 0.2108, 0], ["Ni", "3k", 0.0477, 0.764, 0.5], ["Ni", "3k", 0.5462, 0.1192, 0.5], ["P", "1e", "2/3", "1/3", 0], ["P", "3j", 0.0738, 0.6293, 0], ["P", "3k", 0.2629, 0.0385, 0.5]], "relaxed_in": "r²SCAN", "starting_structure": "a calculated one from the Materials Project"}, "values": {"sites": {"Dy1": {"Vzz_1e21_V_per_m2": null}, "Dy2": {"Vzz_1e21_V_per_m2": null}, "Ni1": {"Vzz_1e21_V_per_m2": 2.61, "asymmetry": 0.34, "Vzz_axis": "at right angles to c", "isotope": "61Ni", "quadrupole_coupling_size_MHz": 10.2, "highest_NQR_line_MHz": 5.22}, "Ni2": {"Vzz_1e21_V_per_m2": 1.48, "asymmetry": 0.52, "Vzz_axis": "at right angles to c", "isotope": "61Ni", "quadrupole_coupling_size_MHz": 5.78, "highest_NQR_line_MHz": 3.02}, "Ni3": {"Vzz_1e21_V_per_m2": 2.11, "asymmetry": 0.68, "Vzz_axis": "at right angles to c", "isotope": "61Ni", "quadrupole_coupling_size_MHz": 8.26, "highest_NQR_line_MHz": 4.44}, "Ni4": {"Vzz_1e21_V_per_m2": 1.02, "asymmetry": 0.36, "Vzz_axis": "along c", "isotope": "61Ni", "quadrupole_coupling_size_MHz": 4.01, "highest_NQR_line_MHz": 2.05}, "P1": {"Vzz_1e21_V_per_m2": 3.9, "asymmetry": 0.0}, "P2": {"Vzz_1e21_V_per_m2": -2.28, "asymmetry": 0.82}, "P3": {"Vzz_1e21_V_per_m2": 1.37, "asymmetry": 0.12}}}, "ground_state": {"method": "r²SCAN", "program": "our DFT code", "energy_above_hull_meV_per_atom": 0, "magnetic_order_without_4f_moments": "none"}, "notes_on_the_results": {"notes": ["In 10²¹ V/m², Vzz comes out as −2.09 (asymmetry 0.00) at Dy1 and −3.43 (asymmetry 0.00) at Dy2. That isn't given as a value, since the 4f electrons are frozen as a round shell, which leaves out their own gradient.", "By Löwdin's projections, Ni1's d orbitals hold 8.90 electrons, and dxy + dx²−y² − (dxz + dyz)/2 − dz² is +0.09, with z along the axis of Vzz; Ni2's d orbitals hold 8.90 electrons, and dxy + dx²−y² − (dxz + dyz)/2 − dz² is +0.07, with z along the axis of Vzz; Ni3's d orbitals hold 8.89 electrons, and dxy + dx²−y² − (dxz + dyz)/2 − dz² is +0.06, with z along the axis of Vzz. These counts move charge from anions to cations, so they compare only between sites with like neighbours, and to about 0.03 electron. A positive imbalance makes Vzz more positive, but uneven p orbitals, which aren't counted, often outweigh it.", "At P1, P2 and P3, a coarser mesh of k-points may change the gradient by up to a quarter, or by 0.04 × 10²¹ V/m² where it is small.", "Where the asymmetry is near 1, Vzz's sign and axis say little."]}, "run_times": {"this_property": ["Our DFT code, r²SCAN single point with electric field gradients, 2 runs (21 atoms): 42 s (504 k-points) and 50 s (833 k-points) on 16 vCPUs (AMD EPYC).", "Our DFT code, r²SCAN single point (21 atoms, 504 k-points): 64 s on 16 vCPUs (AMD EPYC).", "Together these used 42 vCPU-minutes."]}}